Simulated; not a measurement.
{"formula": "CaYPt", "space_group": "P-62m", "property": "electric field gradients and quadrupole couplings", "method": {"name": "r²SCAN", "program": "dft", "known_error": "These runs use the DFT code's usual PAW data, as the ground state did."}, "notes": ["The gradients are for atoms at rest. Vzz is the tensor's principal value of largest size. A coupling is the size of eQVzz/h, for the isotope's tabulated quadrupole moment Q (Stone, IAEA, INDC(NDS)-0833, 2021). A site's number counts its element's sites in the structure's order.", "Spin–orbit coupling is left out, which can move the gradients at and beside Pt. In our tests it moved some heavy elements' by next to nothing, and Bi's in Bi₂Se₃ by over half.", "The gradients are those of the magnetic state, whose order, uneven filling of the orbitals or slight distortion can give a site a gradient or an asymmetry that the structure's symmetry forbids. Where it makes a site's atoms differ, the largest is given. An NQR line leaves out the hyperfine field of that order, which would split it."], "caution": "Some of these results are doubtful; see the notes after them.", "values": {"sites": {"Ca": {"Vzz_1e21_V_per_m2": 1.49, "asymmetry": 0.06, "isotope": "43Ca", "quadrupole_coupling_size_MHz": 1.47, "highest_NQR_line_MHz": 0.315}, "Y": {"Vzz_1e21_V_per_m2": -3.53, "asymmetry": 0.2}, "Pt1": {"Vzz_1e21_V_per_m2": -18.8, "asymmetry": 0.0, "Vzz_axis": "along c"}, "Pt2": {"Vzz_1e21_V_per_m2": -2.46, "asymmetry": 0.0, "Vzz_axis": "along c"}}}, "structure": {"cell": {"a": 7.608, "c": 4.611}, "sites": [["Ca", "3f", 0.4114, 0, 0], ["Y", "3g", 0.7426, 0, 0.5], ["Pt", "1a", 0, 0, 0], ["Pt", "2d", "1/3", "2/3", 0.5]], "relaxed_in": "r²SCAN", "starting_structure": "a calculated one from the Alexandria database"}, "ground_state": {"method": "r²SCAN", "program": "dft", "energy_above_hull_meV_per_atom": 71, "magnetic_order": "ferromagnetic", "kind_of_order_is_decided_in_this_method": false}, "notes_on_the_results": {"notes": ["By Löwdin's projections in the DFT code, Pt1's d orbitals hold 9.01 electrons, and dxy + dx²−y² − (dxz + dyz)/2 − dz² is +0.08, with z along the axis of Vzz; Pt2's d orbitals hold 9.11 electrons, and dxy + dx²−y² − (dxz + dyz)/2 − dz² is −0.05, with z along the axis of Vzz. These counts move charge from anions to cations, so they compare only between sites with like neighbours, and to about 0.03 electron. A positive imbalance makes Vzz more positive, but uneven p orbitals, which aren't counted, often outweigh it.", "The gradient at Pt1 and Pt2 is what is left of large parts that cancel.", "At Ca and Y, a coarser mesh of k-points may change the gradient by up to a quarter, or by 0.04 × 10²¹ V/m² where it is small.", "We haven't compared a gradient at Pt1 and Pt2 with measurement, so the known error doesn't cover it.", "The remaining notes are on the crystal's structure and ground state.", "Another structure of this formula, one from OQMD in space group Pnma, lies 60 meV per atom below the crystal.", "The magnetic order is undecided, since the lowest states are too close to rank with confidence. DFT often gives a metal weak moments that the real one lacks, so this one's may not be real."]}, "run_times": {"this_property": ["r²SCAN single point with electric field gradients (9 atoms, 2,178 k-points, spin-polarised): 63 s on 16 vCPUs (Intel Xeon).", "r²SCAN single point with electric field gradients on a coarser k-mesh as a check (9 atoms, 1,134 k-points, spin-polarised): 3.8 min on 4 vCPUs (Intel Xeon).", "r²SCAN single point (9 atoms, 539 k-points, spin-polarised): 1.7 min on 4 vCPUs (Intel Xeon).", "Together these used 39 vCPU-minutes."]}}